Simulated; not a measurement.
{"formula": "LaC2IO6", "space_group": "C2/c", "property": "refractive index and optical absorption", "method": {"name": "r²SCAN by independent particles, moved to HSE06's gap, without excitons, local fields, phonons or spin–orbit coupling", "program": "dft", "known_error": "In our tests on 54 crystals with direct gaps over 1.2 eV, it missed the refractive index measured below the gap by 3% on average, while Abbe numbers were about a quarter too high, and absorption near the edge was often only half the measured."}, "notes": ["Coordinates of k are in the reciprocal axes of the conventional cell.", "The remaining notes are on the crystal's structure and ground state.", "The gap in r²SCAN is typically 20 to 30% too narrow, by our tests.", "With spin–orbit coupling a gap in r²SCAN is usually too narrow, so it needn't be nearer the real one than the gap without."], "caution": "Some of these results are doubtful; see the notes after them.", "values": {"refractive_index_at_long_wavelengths": 1.84, "electronic_permittivity": 3.4, "refractive_index_at_589_nm": 1.88, "refractive_index_at_589_nm_by_polarisation": {"along b": 1.75, "at 17° from a": 1.77, "at 51° from c": 2.11}, "birefringence_at_long_wavelengths": 0.316, "birefringence_at_589_nm": 0.354, "abbe_number": 30, "onset_of_direct_absorption_at_1_per_μm_eV": 4.42, "onset_above_band_gap_eV": 0.07, "onset_of_direct_absorption_at_10_per_μm_eV": 5.21, "direct_absorption_at_589_nm_per_μm": 0, "efficiency_of_an_ideal_solar_cell_0.5_μm_thick_by_direct_absorption_percent": 0.0}, "structure": {"cell": {"a": 9.714, "b": 9.405, "c": 7.98, "beta": 123.68}, "sites": [["La", "4e", 0, 0.074, 0.25], ["C", "8f", 0.2429, 0.3588, 0.2203], ["I", "4e", 0, 0.6038, 0.25], ["O", "8f", 0.1331, 0.0873, 0.6171], ["O", "8f", 0.1503, 0.2653, 0.2163], ["O", "8f", 0.2272, 0.4124, 0.0578]], "relaxed_in": "r²SCAN", "starting_structure": "a calculated one from the Alexandria database"}, "ground_state": {"method": "r²SCAN", "program": "dft", "energy_above_hull_meV_per_atom": 51, "magnetic_order": "none"}, "notes_on_the_results": {"notes": ["Every transition is moved up by 0.96 eV, which makes the least direct gap 4.36 eV, as in HSE06. That is also its band gap, to within 0.02 eV.", "The transition across r²SCAN's least direct gap, at a point near k = (0.19, 0, −0.26), is weak: its Kane energy 2|p|²/m is 0.03 eV, as a mean over polarisations. The first transition at that point whose mean Kane energy is 1 eV or more lies 1.96 eV higher.", "Some polarisation reaches 1 per μm at 4.38 eV, and at 4.59 eV all of them do, a spread of 0.21 eV. The first polarisation lies along b and the last nearly perpendicular to the ab plane, 90° apart.", "Up to 11 eV, the mean ε₂, smoothed by 0.1 eV, has peaks of 2.1 at 5.5 eV, 7.5 at 6.4 eV, 3.4 at 9.4 eV and 3.3 at 10.3 eV.", "Local fields, which are strong in a molecule or a molecular ion, would lower the index most along its bonds, and can halve the birefringence, though they hardly changed a carbonate's. If p, d or f levels of I form a band edge, spin–orbit coupling mixes them, which can brighten a weak or forbidden transition, though not one that parity forbids, and can shrink the spread between polarisations. r²SCAN misplaces the f levels of La, so the transitions from or to them are unreliable.", "Spin–orbit coupling, which is left out, narrows the least direct gap by 0.15 eV, and may move the onsets by as much.", "The onsets share the error of HSE06's gap. In our tests on crystals other than halides to which it gave 4 to 6 eV, HSE06 missed 14 measured band gaps by 0.4 eV on average, nearly always too narrow, and 28 edges of absorption by as much, either way."]}, "run_times": {"this_property": ["HSE06 single point with band energies (20 atoms, 16 k-points, bands at 4 k-points): 15 s on 16 vCPUs (Intel Xeon).", "r²SCAN single point with independent-particle optics (20 atoms, 60 k-points, 160 bands, k·p interpolation between the k-points): 2.1 min on 4 vCPUs (Intel Xeon).", "r²SCAN single point with independent-particle optics (20 atoms, 60 k-points, 1 k-point for the optics, 57 empty bands): 32 s on 4 vCPUs (Intel Xeon).", "Together these used 15 vCPU-minutes."]}}